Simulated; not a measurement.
{"formula": "NaCoO2", "space_group": "R-3m", "property": "infrared spectrum", "method": {"name": "r²SCAN+U (U = 2.3 eV on Co), from the harmonic vibrations at Γ and the Born charges", "program": "dft", "known_error": "In our tests of r²SCAN on 200 measured infrared and Raman lines of 41 crystals, half of the frequencies were within 1.6% and nine in ten within 7%, soft ones worst, but no intensity was compared with a measurement."}, "notes": ["By symmetry, the optical modes are A1g + Eg, seen in Raman spectra alone; and 2A2u + 2Eu, seen in infrared spectra alone.", "Only a few kinds of bond are examined in naming a mode's motion, so it may also stretch others.", "The lines are at their harmonic, transverse frequencies. Stability away from Γ wasn't calculated. Intensities are areas, averaged over directions and for a mole of the formula as it's written. A relative one has the largest as 100, and is null where symmetry forbids the line. Brackets give the direction of the field that is absorbed. Only the main shares of the kinetic energy are given.", "The remaining notes are on the crystal's structure and ground state.", "In a compound of low-spin Fe, Co or Ni without moments, the gap in r²SCAN+U can be too wide as well as too narrow."], "structure": {"cell": {"a": 2.88, "c": 15.543}, "sites": [["Na", "3a", 0, 0, 0], ["Co", "3b", 0, 0, 0.5], ["O", "6c", 0, 0, 0.2305]], "relaxed_in": "r²SCAN+U (U = 2.3 eV on Co)", "starting_structure": "a calculated one from the Materials Project"}, "values": {"infrared_active_lines": 4, "strongest_line_cm-1": 555, "its_intensity_km_per_mol": 1289, "total_intensity_km_per_mol": 1591, "highest_polar_longitudinal_frequency_cm-1": 680, "lines": [{"frequency_cm-1": 206, "symmetry": "Eu (⊥ c)", "relative_intensity": 3, "raman_active": false, "kinetic_energy": "Na 79%, Co 18%"}, {"frequency_cm-1": 318, "symmetry": "A2u (∥ c)", "relative_intensity": 9, "raman_active": false, "kinetic_energy": "Na 80%"}, {"frequency_cm-1": 505, "symmetry": "Eg", "relative_intensity": null, "raman_active": true, "kinetic_energy": "O 100%", "motion": "stretches Co–O"}, {"frequency_cm-1": 555, "symmetry": "Eu (⊥ c)", "relative_intensity": 100, "raman_active": false, "kinetic_energy": "O 69%, Co 30%", "motion": "stretches Co–O"}, {"frequency_cm-1": 604, "symmetry": "A1g", "relative_intensity": null, "raman_active": true, "kinetic_energy": "O 100%"}, {"frequency_cm-1": 614, "symmetry": "A2u (∥ c)", "relative_intensity": 12, "raman_active": false, "kinetic_energy": "O 66%, Co 34%", "motion": "stretches Co–O"}]}, "measured": ["The measured highest Raman-active phonon that isn't an LO mode is 586 cm⁻¹, at room temperature, by Raman scattering, on a polycrystal (Yang et al., arXiv:cond-mat/0602489, 2006).", "A measured frequency includes anharmonicity, which a harmonic one leaves out, and a mode that the measurement doesn't see can lie higher."], "ground_state": {"method": "r²SCAN+U", "program": "dft", "energy_above_hull_meV_per_atom": 0, "magnetic_order": "none"}, "notes_on_the_results": {"notes": ["The Born charges, as means over directions and each element's atoms, are 1.12 for Na, 2.28 for Co and −1.70 for O. A line's dipole needn't follow from the mean Born charges, since their principal values run from 0.94 to 1.49 for Na, from 0.83 to 3.01 for Co and from −1.97 to −1.16 for O."]}, "run_times": {"this_property": ["r²SCAN+U DFPT Γ-point phonons, permittivity and Born charges with their ground state (4 atoms, 400 k-points, further k-points of its own for the field's response): 18 s on 4 vCPUs (AMD EPYC)."]}}